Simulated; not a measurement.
{"formula": "URu2Zn20", "space_group": "Fd-3m", "property": "Bader charges", "method": {"name": "r²SCAN, with Bader's analysis of the density", "program": "our DFT code", "known_error": "In our tests on over 100 crystals, our DFT code's and VASP's mean charges of an element differed by 0.01 e in the median, and by about 0.3 e at most, in perchlorates, where our DFT code's match a calculation with all the electrons."}, "notes": ["Sites are numbered by element in the order of the structure's list, and are given only where an element's atoms differ by 0.05 e or more.", "A Bader charge is not an oxidation state: in a salt it's usually smaller, and in an alloy it also counts how the atoms share the space.", "Our own script averages the atoms' charges, and gives any maximum of the density on a bond between two like atoms of a non-metal or metalloid to those atoms.", "Electrons between the atoms, as in an electride, count as an atom's unless the density has a maximum there.", "The values leave out spin–orbit coupling.", "The remaining notes are on the crystal's structure and ground state.", "A partly filled 5f shell has several states in r²SCAN, and a calculation can end in one that is up to 0.1 eV per atom above the lowest, with another gap and another ranking of the magnetic orders. In our tests, r²SCAN's volumes for metals with moments on uranium ran from 4% too small to 7% too large.", "DFT can miss strong correlation in the 5f bands of uranium, so the real states at the Fermi level may be quite different.", "r²SCAN can give a metal moments that are too large, or that the real one lacks, and can choose the wrong order."], "caution": "The crystal's structure or ground state is in some doubt; see the notes after the results.", "values": {"mean_charges_e": {"U": 1.25, "Ru": -0.82, "Zn": 0.02}, "charges_of_unlike_sites_e": {"Zn1": -0.13, "Zn2": 0.13, "Zn3": -0.01}, "mean_basin_volumes_Å3": {"U": 21.7, "Ru": 17.2, "Zn": 14.7}}, "structure": {"origin_choice": 2, "cell": {"a": 14.106}, "sites": [["U", "8a", 0.125, 0.125, 0.125], ["Ru", "16d", 0.5, 0.5, 0.5], ["Zn", "16c", 0, 0, 0], ["Zn", "48f", 0.4885, 0.125, 0.125], ["Zn", "96g", 0.0593, 0.0593, 0.3255]], "relaxed_in": "r²SCAN", "starting_structure": "a calculated one from the Materials Project"}, "ground_state": {"method": "r²SCAN", "program": "our DFT code", "energy_above_hull_meV_per_atom": 6, "magnetic_order": "ferromagnetic", "kind_of_order_is_decided_in_this_method": false}, "notes_on_the_results": {"notes": ["The remaining notes are on the crystal's structure and ground state.", "The ground state's moments on uranium are the spins alone, without the orbital moments that spin–orbit coupling brings. The real moments on uranium, and their order, may be quite different, and in many such metals they vanish.", "The magnetic order is undecided, since an order that lay near or below parallel spins in rougher runs has no final run on this structure.", "A distortion to a lower symmetry shifts atoms by up to 0.02 Å, which is averaged out in the structure that is given."]}, "run_times": {"this_property": ["Our DFT code, r²SCAN single point with Bader charges (92 atoms, 64 k-points, spin-polarised): 21 min on 16 vCPUs (Intel Xeon)."]}}